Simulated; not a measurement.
{"formula": "Mo3Se4S2", "space_group": "P3m1", "property": "refractive index and optical absorption", "method": {"name": "r²SCAN+rVV10 by independent particles, moved to HSE06's gap, without excitons, local fields, phonons or spin–orbit coupling", "program": "dft", "known_error": "In our tests on 54 crystals with direct gaps over 1.2 eV, it missed the refractive index measured below the gap by 3% on average, while Abbe numbers were about a quarter too high, and absorption near the edge was often only half the measured."}, "notes": ["Local fields would lower the index and the absorption most for light polarised perpendicular to its layers. In our tests on four layered semiconductors, that index less the one within the layers was 0.2 to 0.6 too high, so a large birefringence may be half the real one, and a small one many times too small or of the wrong sign."], "caution": "Some of these results are doubtful; see the notes after them.", "structure": {"cell": {"a": 3.258, "c": 19.924}, "sites": [["Mo", "1a", 0, 0, 0], ["Mo", "1a", 0, 0, 0.3496], ["Mo", "1b", "1/3", "2/3", 0.6691], ["Se", "1a", 0, 0, 0.5852], ["Se", "1a", 0, 0, 0.7532], ["Se", "1b", "1/3", "2/3", 0.084], ["Se", "1b", "1/3", "2/3", 0.916], ["S", "1b", "1/3", "2/3", 0.2729], ["S", "1b", "1/3", "2/3", 0.4265]], "relaxed_in": "r²SCAN+rVV10", "starting_structure": "a calculated one from the Alexandria database"}, "values": {"refractive_index_at_long_wavelengths": 3.54, "electronic_permittivity": 12.5, "refractive_index_at_589_nm": 4.39, "refractive_index_at_589_nm_by_polarisation": {"across c": 4.86, "along c": 3.32}, "birefringence_at_long_wavelengths": 0.806, "birefringence_at_589_nm": 1.54, "abbe_number": null, "onset_of_direct_absorption_at_1_per_μm_eV": 1.75, "onset_above_band_gap_eV": 0.89, "onset_of_direct_absorption_at_10_per_μm_eV": 2.01, "direct_absorption_at_589_nm_per_μm": 13, "efficiency_of_an_ideal_solar_cell_0.5_μm_thick_by_direct_absorption_percent": 11.1}, "ground_state": {"method": "r²SCAN+rVV10", "program": "dft", "energy_above_hull_meV_per_atom": 20, "magnetic_order": "none"}, "notes_on_the_results": {"notes": ["Every transition is moved up by 0.24 eV, which makes the least direct gap 0.96 eV, as in HSE06. The band gap in HSE06 is 0.86 eV, and without phonons nothing is absorbed between the two.", "The transition across r²SCAN+rVV10's least direct gap, at H, is forbidden or nearly so: its Kane energy 2|p|²/m is under 0.01 eV. The first transition at that point whose mean Kane energy is 1 eV or more lies 0.81 eV higher.", "Direct absorption that is under 1 per μm, but can still matter in a thick piece, begins at the least direct gap of 0.96 eV.", "Some polarisation reaches 1 per μm at 1.74 eV, and at 2.37 eV all of them do, a spread of 0.62 eV. By axis, it is first reached at 1.74 eV across c and 2.37 eV along c.", "Up to 8 eV, the mean ε₂, smoothed, has peaks of 18 at 3.0 eV and 14 at 5.2 eV.", "Light of 589 nm lies above the direct gap, so the index there is the real part of a complex one, which we haven't tested and which can change fast with the wavelength. The mean index rises by 0.3073 from 656 to 486 nm, for an Abbe number of 11.0, which doesn't count, since the crystal absorbs at or near those wavelengths.", "Sunlight (AM1.5G) offers 52.1 mA/cm² above the band gap of 0.86 eV, of which a film 500 nm thick on a mirror, with no reflection at its front, absorbs 21.9 by direct transitions. With only the radiative loss of a perfect absorber with that gap, a film's efficiency would be 11.1%.", "The onsets share the error of HSE06's gap. In our tests on 27 semiconductors to which it gave under 1 eV, HSE06 missed the measured gap by 0.2 eV on average.", "The remaining notes are on the crystal's structure and ground state.", "The crystal lies 20 meV per atom above another structure of this formula, one from our own calculations in space group Cmcm.", "At its size, the gap in r²SCAN+rVV10 is typically 20 to 40% too narrow, by our tests, and can be under half the real one."]}, "run_times": {"this_property": ["HSE06 single point with band energies (9 atoms, 144 k-points, bands at 3 k-points): 52 s on 16 vCPUs (AMD EPYC).", "HSE06 single point (9 atoms, 144 k-points): 87 s on 16 vCPUs (AMD EPYC).", "r²SCAN+rVV10 single point with independent-particle optics, 2 runs (9 atoms, 225 k-points): 45 s (1 k-point for the optics, 29 empty bands) and 4.3 min (51 empty bands) on 4 vCPUs (AMD EPYC).", "Together these used 57 vCPU-minutes."]}}